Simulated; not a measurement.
{"capacitor": "A film of wurtzite ZnO (0001), 8 cation planes thick, at the polar bulk's lattice, between IrAl(110) electrodes", "model": "It's a periodic stack at 0 K, which starts as one domain with abrupt, coherent interfaces, though the search may move their outermost anions. One slab of the electrode joins the film's top to the next image's bottom, which shorts the capacitor. The cell's area is 45.1 Å², each plane has 5 of the film's cations, and the electrodes are strained onto it. Unless a change is named, the film starts stoichiometric, in whole bilayers. Polarisation is counted from the flat, layered form's, so it points to the metal-polar face.", "method": "Plane-wave PAW DFT in VASP 6.6.1 at 520 eV, with 4 irreducible k-points, Gaussian smearing of 0.15 eV and no spin. For each face the learned potential PET-MAD proposed structures, from a basin-hopping search of the registry and the outermost atoms' places, at one orientation of the electrode. Where it found several low ones, they were ranked by three DFT steps each, in a film of 6 cation planes whose middle was held as in the bulk. The whole stack's atoms and its third cell vector were then relaxed in r²SCAN+rVV10, with PET-MAD proposing the steps. Every other method is a single point on that structure. A barrier is the distance from the Fermi level to the film's band edge, extrapolated to its outermost cations along the straight line of the electrostatic potential at its middle's atoms, whose slope is the field. In a polar (001) fluorite that line is fitted with a tail from each face, which falls to 31% a plane, so its field is the one that the middle would have without the faces' distortions. r²SCAN+rVV10's edges are those of a crystal that repeats the film's middle, on a Γ-centred mesh and without spin–orbit coupling. Each other method's edges are those, moved by its difference from r²SCAN+rVV10 in the bulk. r²SCAN+rVV10, PBEsol, LDA and RPBE, whose gaps are too small, are each self-consistent in the whole stack. The values with HSE06's edges keep r²SCAN+rVV10's potential and Fermi level in the stack. The polarisation is the Berry phase of the crystal that repeats the middle, and the displacement field adds the electrons' response to the film's field, by PBEsol's optical permittivity. A layer's offset is null where it lacks a fifth or more of the bulk's anions. A contact is a pair within 1.2 times the sum of its covalent radii, and isn't a bond where anions lie between two metals.", "known_errors": "These ideal interfaces miss our marks against measured ones, which are rough, oxidised and full of defects. Our 52 barriers with HSE06's edges are a mean of 0.6 eV (28%) off, counting three that we couldn't calculate as wholly wrong, and their changes between electrodes 0.47 eV (94%), with 71% of signs right. In GaN the Fermi level always came out too near the valence band, by up to 1.2 eV. In our own tests, HSE06 in the whole stack differed from its edges alone by a mean of 0.15 eV, and by up to 0.7 (25%). An electrode twice as thick moved two stacks' barriers by up to 0.07 eV (3%), and Quantum ESPRESSO matched VASP's PBEsol barriers to a mean of 0.01 eV (under 1%). The barriers' changes on switching also miss our mark. Eight are a mean of 0.7 eV (130%) from measured ones, which is worse than guessing no change. SrRuO₃'s screening length on BaTiO₃ is 2.1 and 3.4 times two measured ones. An electrode twice as thick moved two stacks' changes by 0.05 eV (14 and 10%). Faces of nearly the same energy can have very different barriers, and the search can miss a lower one. Between HfO₂, Hf₀.₅Zr₀.₅O₂ and ZrO₂ on one electrode, beyond the usual shift between those films, 30% of the barriers differed by over 0.25 eV (14% of their mean), and the worst by 2.5 eV, which can reverse the change on switching. So such a difference may come from the face that was found, and not from the film or electrode.", "numerical_checks": "The relaxation took 10 DFT points, and left a largest force of 0.045 eV/Å. A single point with spin ended with no moment over 0.05 µB. A finer k-mesh moves PBEsol's barriers by up to 0.098 eV (13.8% of its gap), and the voltage across the film from 0.305 to 0.286 V (by 6%).", "doubts": ["The electrode is strained by up to 6.5%.", "Some of these results are doubtful; see the notes after them."], "the_film's_bulk": {"lattice": "stress-free", "atoms_in_its_cell": 4, "that_cell's_r²SCAN+rVV10_edges_A": [3.227, 3.227, 5.199], "angles_deg": [90.0, 90.0, 120.0], "gaps_eV": {"r²SCAN+rVV10": 1.19, "PBEsol": 0.71, "LDA": 0.76, "RPBE": 0.91, "HSE06": 2.55}, "the_polar_phase's_r²SCAN+rVV10_polarisation_across_the_film_uC_per_cm2": 85.2, "its_PBEsol_optical_permittivity": 4.97}, "the_electrodes": {"crystal": "CsCl-type IrAl", "face": "IrAl(110)", "r²SCAN+rVV10_bulk_a_b_c_A": [2.99, 2.99, 2.99], "principal_strains_to_fit_the_film_percent": [-4.6, -6.5], "atomic_planes": 5, "atoms_in_its_first_plane": {"Al": 4, "Ir": 4}}, "on_switching": {"about": "The downward state is the upward one inverted. Each polarity has its own lowest interfaces, so these include any change in their bonding or registry, which a real electrode may not follow. The effective screening length is ε₀ times the barrier's change over the displacement field's, and is negative where that bonding outweighs the imperfect screening.", "either_electrode": {"electron_barrier_with_the_polarisation_pointing_away_less_towards_it_eV": {"r²SCAN+rVV10": -0.39, "PBEsol": -0.3, "LDA": -0.3, "RPBE": -0.33, "the_methods_agree_in_sign": "yes", "PBEsol_on_a_finer_k-mesh": -0.29}, "r²SCAN+rVV10_effective_screening_length_A": -0.02}}, "polarised_upwards": {"outcome": "It stays polar, with 101% of the bulk's polarisation across its middle.", "between_the_outermost_cation_planes_A": 18.29, "barriers_at_the_bottom_and_top_eV": {"HSE06's edges on r²SCAN+rVV10's line-up": {"for_electrons": [-0.11, 0.29], "for_holes": [2.66, 2.26]}, "r²SCAN+rVV10": {"for_electrons": [-0.55, -0.16], "for_holes": [1.74, 1.35]}, "PBEsol": {"for_electrons": [-0.72, -0.41], "for_holes": [1.42, 1.12]}, "LDA": {"for_electrons": [-0.7, -0.4], "for_holes": [1.46, 1.16]}, "RPBE": {"for_electrons": [-0.62, -0.28], "for_holes": [1.53, 1.19]}, "PBEsol_on_a_finer_k-mesh": {"for_electrons": [-0.62, -0.33], "for_holes": [1.32, 1.04]}}, "upward_field_in_the_film_MV_per_cm": {"r²SCAN+rVV10": 2.1, "PBEsol": 1.7, "LDA": 1.6, "RPBE": 1.8}, "r²SCAN+rVV10_in_the_middle": {"upward_polarisation_of_its_structure_at_no_field_uC_per_cm2": 86.1, "upward_displacement_field_uC_per_cm2": 87.0, "strain_across_the_film_percent": 0.1}, "r²SCAN+rVV10_cation_planes_from_the_bottom": {"height_A": [0.0, 2.6, 5.2, 7.8, 10.4, 13.0, 15.6, 18.29], "cations'_offset_above_their_layer's_anions_A": [0.59, 0.63, 0.63, 0.63, 0.63, 0.63, 0.63, 0.71], "that_offset_in_the_bulk_A": [0.63, 0.63, 0.63, 0.63, 0.63, 0.63, 0.63, 0.63], "states_at_the_Fermi_level_per_eV_and_cation": [0.028, 0.002, 0.00042, 0.0002, 0.00015, 0.00045, 0.0045, 0.069], "cations'_mean_Bader_charge_e": [1.24, 1.26, 1.27, 1.27, 1.27, 1.27, 1.27, 1.0]}, "r²SCAN+rVV10_interfaces": {"bottom": {"outermost_cations_to_the_electrode's_first_plane_A": 2.76, "that_plane's_buckling_A": 1.25, "outermost_non-metals'_heights_beyond_those_cations_A": {"O": [0.51, 0.51, 0.57, 0.69, 0.69]}, "contacts_from_the_film_to_the_electrode": [{"pair": "O–Al", "per_nm2": 11.1, "shortest_and_mean_A": [1.87, 1.91]}, {"pair": "Zn–Al", "per_nm2": 2.2, "shortest_and_mean_A": [2.7, 2.7]}, {"pair": "Zn–Ir", "per_nm2": 4.4, "shortest_and_mean_A": [3.02, 3.02]}], "Bader_charge_of_the_electrode's_nearer_half_e_per_nm2": 5.01, "outermost_non-metals'_mean_Bader_charges_e": {"O": -1.39}, "search": "PET-MAD relaxed 192 structures, and DFT tried 4. In J/m² over the chosen one they had 0.00, 0.10, 0.09, 0.05 in r²SCAN+rVV10, roughly, and 0.00, 0.05, 0.06, 0.06 on PET-MAD."}, "top": {"outermost_cations_to_the_electrode's_first_plane_A": 2.34, "that_plane's_buckling_A": 1.0, "outermost_non-metals'_heights_beyond_those_cations_A": {"O": [-0.86, -0.82, -0.75, -0.73, -0.4]}, "contacts_from_the_film_to_the_electrode": [{"pair": "O–Al", "per_nm2": 2.2, "shortest_and_mean_A": [1.95, 1.95]}, {"pair": "Zn–Ir", "per_nm2": 11.1, "shortest_and_mean_A": [2.53, 2.7]}, {"pair": "Zn–Al", "per_nm2": 13.3, "shortest_and_mean_A": [2.56, 2.71]}], "Bader_charge_of_the_electrode's_nearer_half_e_per_nm2": -0.1, "outermost_non-metals'_mean_Bader_charges_e": {"O": -1.29}, "search": "PET-MAD relaxed 192 structures, and DFT tried 3. In J/m² over the chosen one they had 0.00, 0.01, 0.01 in r²SCAN+rVV10, roughly, and 0.00, 0.04, 0.12 on PET-MAD."}}, "r²SCAN+rVV10_structure": {"formula": "O40Zn40Al20Ir20", "cell_A": [[0.0, 5.59, 0.0], [-8.068, 2.795, 0.0], [0.117, -1.285, 32.547]], "only_these_atoms_are_printed": "those from 0.7 Å inside the outermost cations' planes to 3.7 Å outside", "atoms_x_y_z_A": "Ir -2.82 5.18 -3.17; Ir -6.68 5.18 -3.17; Ir -2.80 2.51 -3.16; Ir -6.71 2.51 -3.16; Al -0.57 3.83 -2.55; Al -0.87 1.04 -2.55; Al -4.75 6.63 -2.43; Al -4.75 3.83 -1.92; O -1.30 0.96 -0.69; O -0.15 3.76 -0.69; O -4.75 6.52 -0.57; O -6.07 3.68 -0.51; O -3.44 3.68 -0.51; Zn -6.51 5.59 -0.18; Zn -3.00 5.59 -0.18; Zn -7.78 2.79 -0.05; Zn -1.73 2.79 -0.05; Zn -4.76 2.57 0.46; O -4.73 2.77 17.89; Zn -4.82 6.31 18.21; Zn -2.85 3.85 18.28; Zn -6.61 3.80 18.30; Zn -1.66 0.99 18.32; Zn -7.85 6.56 18.32; Al -4.65 2.69 19.83; Al -0.64 5.35 20.67; Al -0.56 2.54 20.68; Ir -6.61 6.77 20.70; Ir -2.66 1.20 20.74; Al -4.63 5.34 20.77; Ir -2.65 3.91 20.81; Ir -6.61 3.92 20.83"}}, "notes_on_the_results": {"doubts": ["In this stack, the bottom electrode's plane 1, counted from the film, rearranged, with atoms 0.5 Å (rms) from its crystal's sites.", "In this stack, in r²SCAN+rVV10 a band edge at a face is within 0.3 eV of the Fermi level or past it, so carriers may spill into the film and screen it more than they would with the true gap."]}, "run_times": ["r²SCAN+rVV10 relaxation of the film's bulk crystal in VASP (4 atoms): 208 s on 32 vCPUs (AMD EPYC).", "r²SCAN+rVV10, PBEsol, LDA, RPBE, TASK band edges of the film's bulk crystal in VASP (4 atoms): 60 s on 32 vCPUs (AMD EPYC).", "HSE06 band edges of the film's bulk crystal in VASP (4 atoms): 144 s on 32 vCPUs (AMD EPYC).", "r²SCAN+rVV10 Berry phases and PBEsol optical permittivity of the film's bulk crystal in VASP (4 atoms): 251 s on 32 vCPUs (AMD EPYC).", "r²SCAN+rVV10 relaxation of an electrode's bulk crystal in VASP (2 atoms): 121 s on 16 vCPUs (AMD EPYC).", "search for an interface's structure with the learned potential PET-MAD, 2 runs (80 atoms): 339 to 464 s each on 32 vCPUs (Intel Xeon).", "first relaxation of a capacitor with the learned potential PET-MAD, 7 runs (100 to 120 atoms): 15 to 55 s each on 8 vCPUs (AMD EPYC, Intel Xeon).", "r²SCAN+rVV10 relaxation of a capacitor in VASP, with steps from PET-MAD, 7 runs (100 to 120 atoms): 1,501 to 6,008 s each on 32 vCPUs (AMD EPYC, Intel Xeon).", "r²SCAN+rVV10 single point of a capacitor in VASP, with Bader charges by critic2 (120 atoms): 1,574 s on 32 vCPUs (Intel Xeon).", "PBEsol, LDA, RPBE single points of a capacitor in VASP (120 atoms): 2,443 s on 32 vCPUs (AMD EPYC).", "PBEsol single point of a capacitor in VASP (120 atoms): 1,042 s on 32 vCPUs (Intel Xeon).", "r²SCAN+rVV10 single point of a capacitor with spin in VASP (120 atoms): 3,544 s on 32 vCPUs (AMD EPYC).", "r²SCAN+rVV10 band edges and Berry phase of a crystal that repeats the film's middle in VASP (4 atoms): 44 s on 32 vCPUs (AMD EPYC)."]}